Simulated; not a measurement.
{"material": "amorphous Zn₀.₆Si₀.₄O₁.₄ on GaN", "family": "amorphous insulators on GaN and silicon carbide", "design": {"channel": "GaN", "host": "Zn", "guest": "Si", "share": 0.4, "nitrogen": 0}, "what": "one periodic stack of amorphous Zn₀.₆Si₀.₄O₁.₄ and GaN(0001), with two interfaces", "formula": "Ga120Zn33H18N120O86Si22", "method": "Quenched from the melt with the learned potential PET-MAD, and partly relaxed in r²SCAN with the channel's inner planes held. The barriers use this stack's line-up, HSE06 edges for the channel, and dielectric-dependent PBE0 edges for the vibrating glass. The channel is two mirrored halves, whose backs are capped with hydrogen and face each other across a gap.", "check_against_measurements": {"summary": "Barriers for holes were compared with 18 photoemission values from three groups, mostly of simple oxides on GaN. A change of insulator within one group's values was 0.63 eV off, against 1.03 eV for predicting no change, but among the metal oxides alone it was hardly better than predicting no change. Barriers for electrons failed the same check (1.6 eV off, no better than no change), and oxynitrides, the interface's own dipole and the other properties are unchecked.", "properties": {"barrier for holes": {"bar": "missed, with an error in a change of 0.63 eV, where 0.5 was allowed and predicting no change gives 1.03", "least_change_taken_as_resolved": "0.65 eV"}}, "failed": {"barrier for electrons": "an error in a change of 1.63 eV, against a bar of 0.50 and 1.60 for predicting no change"}}, "known_limit": "Against 12 measured cases on GaN and SiC, ten of this method's conduction edges were within about 0.8 eV, as often high as low. MgO's was about 3 eV too low, and that of an oxide of Al and Ti 1.5 eV too high. So a change in the barrier for electrons between insulators was no better than predicting none.", "caveats": ["By our own rule, a cell is partly crystallised if its cations' strongest Bragg peak is over half a perfect crystal's. Glassy ones have 0.15 to 0.4 of it, and some lie between.", "The hybrid's gaps of these glasses can miss those of real films by about 2 eV either way. Silica's is 9.9 eV against a measured 8.9 (Afanas'ev and Stesmans, 2000), and MgO's barriers on GaN are 2.3 eV for holes and 0.1 for electrons, against a measured 1.2 and 2.8 (Supardan and colleagues, 2019)."], "against_photoemission": "This very pair wasn't compared. In the check's ZnO on GaN, the barrier for holes is 0.71 eV below one group's measured value. This design may miss by another amount.", "quench_ps": 13.8, "partly_crystallised": false, "strongest_bragg_peak_of_the_cations": 0.168, "barriers_ev": {"electrons": 1.318, "holes": 1.416}, "r2scan_gap_at_one_k_point_ev": 1.792, "largest_force_left_ev_angstrom": 0.074, "structure_from_learned_potential": {"lattice_angstrom": [[9.567, 5.524, 0.0], [-9.567, 5.524, 0.0], [0.0, 0.0, 50.23]], "sites_fractional": [["Ga", 0.9991, 0.5046, 0.5579], ["Ga", 0.1671, 0.8367, 0.5597], ["Ga", 0.9944, 0.0137, 0.5587], ["Ga", 0.1702, 0.3391, 0.5608], ["Ga", 0.3347, 0.6709, 0.5589], ["Ga", 0.3369, 0.1644, 0.5582], ["Ga", 0.4965, 0.4931, 0.5573], ["Ga", 0.6631, 0.8301, 0.5571], ["Ga", 0.5031, 0.9997, 0.5613], ["Ga", 0.6713, 0.3369, 0.5567], ["Ga", 0.8323, 0.6721, 0.5558], ["Ga", 0.8423, 0.1592, 0.5592], ["N", 0.1665, 0.6689, 0.5461], ["N", 0.3372, 0.9977, 0.546], ["N", 0.1694, 0.1712, 0.5472], ["N", 0.3334, 0.5023, 0.546], ["N", 0.4999, 0.835, 0.5457], ["N", 0.5018, 0.3308, 0.5447], ["N", 0.6614, 0.6629, 0.5449], ["N", 0.826, 0.9934, 0.5433], ["N", 0.6738, 0.1671, 0.5481], ["N", 0.8352, 0.505, 0.5441], ["N", 0.0009, 0.8442, 0.5472], ["N", 0.0001, 0.3347, 0.5473], ["Ga", 0.1671, 0.6673, 0.5072], ["Ga", 0.3343, 0.9993, 0.5074], ["Ga", 0.1674, 0.1677, 0.5075], ["Ga", 0.3329, 0.5004, 0.5072], ["Ga", 0.4997, 0.8338, 0.5071], ["Ga", 0.5001, 0.333, 0.5064], ["Ga", 0.6655, 0.6661, 0.5063], ["Ga", 0.8324, 0.999, 0.5056], ["Ga", 0.6673, 0.1655, 0.5078], ["Ga", 0.8337, 0.5004, 0.506], ["Ga", 0.0011, 0.8357, 0.5074], ["Ga", 0.0002, 0.3335, 0.5076], ["N", 0.0, 0.5, 0.4941], ["N", 0.1667, 0.8333, 0.4941], ["N", 0.0, 0.0, 0.4941], ["N", 0.1667, 0.3333, 0.4941], ["N", 0.3333, 0.6667, 0.4941], ["N", 0.3333, 0.1667, 0.4941], ["N", 0.5, 0.5, 0.4941], ["N", 0.6667, 0.8333, 0.4941], ["N", 0.5, 0.0, 0.4941], ["N", 0.6667, 0.3333, 0.4941], ["N", 0.8333, 0.6667, 0.4941], ["N", 0.8333, 0.1667, 0.4941], ["Ga", 0.0, 0.5, 0.4552], ["Ga", 0.1667, 0.8333, 0.4552], ["Ga", 0.0, 0.0, 0.4552], ["Ga", 0.1667, 0.3333, 0.4552], ["Ga", 0.3333, 0.6667, 0.4552], ["Ga", 0.3333, 0.1667, 0.4552], ["Ga", 0.5, 0.5, 0.4552], ["Ga", 0.6667, 0.8333, 0.4552], ["Ga", 0.5, 0.0, 0.4552], ["Ga", 0.6667, 0.3333, 0.4552], ["Ga", 0.8333, 0.6667, 0.4552], ["Ga", 0.8333, 0.1667, 0.4552], ["N", 0.1667, 0.6667, 0.4424], ["N", 0.3333, 1.0, 0.4424], ["N", 0.1667, 0.1667, 0.4424], ["N", 0.3333, 0.5, 0.4424], ["N", 0.5, 0.8333, 0.4424], ["N", 0.5, 0.3333, 0.4424], ["N", 0.6667, 0.6667, 0.4424], ["N", 0.8333, 1.0, 0.4424], ["N", 0.6667, 0.1667, 0.4424], ["N", 0.8333, 0.5, 0.4424], ["N", 0.0, 0.8333, 0.4424], ["N", 1.0, 0.3333, 0.4424], ["Ga", 0.1667, 0.6667, 0.4035], ["Ga", 0.3333, 1.0, 0.4035], ["Ga", 0.1667, 0.1667, 0.4035], ["Ga", 0.3333, 0.5, 0.4035], ["Ga", 0.5, 0.8333, 0.4035], ["Ga", 0.5, 0.3333, 0.4035], ["Ga", 0.6667, 0.6667, 0.4035], ["Ga", 0.8333, 1.0, 0.4035], ["Ga", 0.6667, 0.1667, 0.4035], ["Ga", 0.8333, 0.5, 0.4035], ["Ga", 0.0, 0.8333, 0.4035], ["Ga", 1.0, 0.3333, 0.4035], ["N", 0.0, 0.5, 0.3907], ["N", 0.1667, 0.8333, 0.3907], ["N", 0.0, 0.0, 0.3907], ["N", 0.1667, 0.3333, 0.3907], ["N", 0.3333, 0.6667, 0.3907], ["N", 0.3333, 0.1667, 0.3907], ["N", 0.5, 0.5, 0.3907], ["N", 0.6667, 0.8333, 0.3907], ["N", 0.5, 0.0, 0.3907], ["N", 0.6667, 0.3333, 0.3907], ["N", 0.8333, 0.6667, 0.3907], ["N", 0.8333, 0.1667, 0.3907], ["Ga", 0.0, 0.5, 0.3518], ["Ga", 0.1667, 0.8333, 0.3518], ["Ga", 0.0, 0.0, 0.3518], ["Ga", 0.1667, 0.3333, 0.3518], ["Ga", 0.3333, 0.6667, 0.3518], ["Ga", 0.3333, 0.1667, 0.3518], ["Ga", 0.5, 0.5, 0.3518], ["Ga", 0.6667, 0.8333, 0.3518], ["Ga", 0.5, 0.0, 0.3518], ["Ga", 0.6667, 0.3333, 0.3518], ["Ga", 0.8333, 0.6667, 0.3518], ["Ga", 0.8333, 0.1667, 0.3518], ["N", 0.1667, 0.6667, 0.339], ["N", 0.3333, 1.0, 0.339], ["N", 0.1667, 0.1667, 0.339], ["N", 0.3333, 0.5, 0.339], ["N", 0.5, 0.8333, 0.339], ["N", 0.5, 0.3333, 0.339], ["N", 0.6667, 0.6667, 0.339], ["N", 0.8333, 1.0, 0.339], ["N", 0.6667, 0.1667, 0.339], ["N", 0.8333, 0.5, 0.339], ["N", 0.0, 0.8333, 0.339], ["N", 1.0, 0.3333, 0.339], ["H", 0.3333, 1.0, 0.3187], ["H", 0.1667, 0.1667, 0.3187], ["H", 0.3333, 0.5, 0.3187], ["H", 0.5, 0.8333, 0.3187], ["H", 0.6667, 0.6667, 0.3187], ["H", 0.6667, 0.1667, 0.3187], ["H", 0.8333, 0.5, 0.3187], ["H", 0.0, 0.8333, 0.3187], ["H", 1.0, 0.3333, 0.3187], ["Ga", 0.0076, 0.4981, 0.9962], ["Ga", 0.1607, 0.8242, 0.9982], ["Ga", 0.0026, 0.0056, 0.0003], ["Ga", 0.1712, 0.3343, 0.0014], ["Ga", 0.3423, 0.6737, 0.9985], ["Ga", 0.3319, 0.1577, 0.0009], ["Ga", 0.5, 0.4972, 0.9995], ["Ga", 0.6741, 0.8334, 0.001], ["Ga", 0.5002, 0.9996, 0.0022], ["Ga", 0.6711, 0.33, 0.0005], ["Ga", 0.8343, 0.666, 0.0061], ["Ga", 0.8308, 0.1591, 0.9982], ["N", 0.1696, 0.6633, 0.0117], ["N", 0.3267, 0.9904, 0.0133], ["N", 0.1714, 0.1674, 0.0146], ["N", 0.3383, 0.5057, 0.0123], ["N", 0.5073, 0.8342, 0.0132], ["N", 0.5017, 0.3294, 0.0116], ["N", 0.6666, 0.6629, 0.0137], ["N", 0.837, 0.0017, 0.0139], ["N", 0.6697, 0.1648, 0.0134], ["N", 0.8409, 0.5012, 0.012], ["N", 0.0001, 0.8354, 0.0125], ["N", 0.9978, 0.329, 0.0112], ["Ga", 0.1671, 0.6659, 0.0507], ["Ga", 0.3318, 0.9985, 0.0518], ["Ga", 0.1673, 0.1668, 0.0523], ["Ga", 0.334, 0.5015, 0.0513], ["Ga", 0.5005, 0.8328, 0.0517], ["Ga", 0.4999, 0.3326, 0.0512], ["Ga", 0.6654, 0.6664, 0.0526], ["Ga", 0.8343, 0.0013, 0.0519], ["Ga", 0.6678, 0.166, 0.0519], ["Ga", 0.8352, 0.4988, 0.0518], ["Ga", 0.0022, 0.8358, 0.052], ["Ga", 0.999, 0.3324, 0.0507], ["N", 0.0, 0.5, 0.0644], ["N", 0.1667, 0.8333, 0.0644], ["N", 0.0, 0.0, 0.0644], ["N", 0.1667, 0.3333, 0.0644], ["N", 0.3333, 0.6667, 0.0644], ["N", 0.3333, 0.1667, 0.0644], ["N", 0.5, 0.5, 0.0644], ["N", 0.6667, 0.8333, 0.0644], ["N", 0.5, 0.0, 0.0644], ["N", 0.6667, 0.3333, 0.0644], ["N", 0.8333, 0.6667, 0.0644], ["N", 0.8333, 0.1667, 0.0644], ["Ga", 0.0, 0.5, 0.1034], ["Ga", 0.1667, 0.8333, 0.1034], ["Ga", 0.0, 0.0, 0.1034], ["Ga", 0.1667, 0.3333, 0.1034], ["Ga", 0.3333, 0.6667, 0.1034], ["Ga", 0.3333, 0.1667, 0.1034], ["Ga", 0.5, 0.5, 0.1034], ["Ga", 0.6667, 0.8333, 0.1034], ["Ga", 0.5, 0.0, 0.1034], ["Ga", 0.6667, 0.3333, 0.1034], ["Ga", 0.8333, 0.6667, 0.1034], ["Ga", 0.8333, 0.1667, 0.1034], ["N", 0.1667, 0.6667, 0.1162], ["N", 0.3333, 1.0, 0.1162], ["N", 0.1667, 0.1667, 0.1162], ["N", 0.3333, 0.5, 0.1162], ["N", 0.5, 0.8333, 0.1162], ["N", 0.5, 0.3333, 0.1162], ["N", 0.6667, 0.6667, 0.1162], ["N", 0.8333, 1.0, 0.1162], ["N", 0.6667, 0.1667, 0.1162], ["N", 0.8333, 0.5, 0.1162], ["N", 0.0, 0.8333, 0.1162], ["N", 1.0, 0.3333, 0.1162], ["Ga", 0.1667, 0.6667, 0.1551], ["Ga", 0.3333, 1.0, 0.1551], ["Ga", 0.1667, 0.1667, 0.1551], ["Ga", 0.3333, 0.5, 0.1551], ["Ga", 0.5, 0.8333, 0.1551], ["Ga", 0.5, 0.3333, 0.1551], ["Ga", 0.6667, 0.6667, 0.1551], ["Ga", 0.8333, 1.0, 0.1551], ["Ga", 0.6667, 0.1667, 0.1551], ["Ga", 0.8333, 0.5, 0.1551], ["Ga", 0.0, 0.8333, 0.1551], ["Ga", 1.0, 0.3333, 0.1551], ["N", 0.0, 0.5, 0.1679], ["N", 0.1667, 0.8333, 0.1679], ["N", 0.0, 0.0, 0.1679], ["N", 0.1667, 0.3333, 0.1679], ["N", 0.3333, 0.6667, 0.1679], ["N", 0.3333, 0.1667, 0.1679], ["N", 0.5, 0.5, 0.1679], ["N", 0.6667, 0.8333, 0.1679], ["N", 0.5, 0.0, 0.1679], ["N", 0.6667, 0.3333, 0.1679], ["N", 0.8333, 0.6667, 0.1679], ["N", 0.8333, 0.1667, 0.1679], ["Ga", 0.0, 0.5, 0.2068], ["Ga", 0.1667, 0.8333, 0.2068], ["Ga", 0.0, 0.0, 0.2068], ["Ga", 0.1667, 0.3333, 0.2068], ["Ga", 0.3333, 0.6667, 0.2068], ["Ga", 0.3333, 0.1667, 0.2068], ["Ga", 0.5, 0.5, 0.2068], ["Ga", 0.6667, 0.8333, 0.2068], ["Ga", 0.5, 0.0, 0.2068], ["Ga", 0.6667, 0.3333, 0.2068], ["Ga", 0.8333, 0.6667, 0.2068], ["Ga", 0.8333, 0.1667, 0.2068], ["N", 0.1667, 0.6667, 0.2196], ["N", 0.3333, 1.0, 0.2196], ["N", 0.1667, 0.1667, 0.2196], ["N", 0.3333, 0.5, 0.2196], ["N", 0.5, 0.8333, 0.2196], ["N", 0.5, 0.3333, 0.2196], ["N", 0.6667, 0.6667, 0.2196], ["N", 0.8333, 1.0, 0.2196], ["N", 0.6667, 0.1667, 0.2196], ["N", 0.8333, 0.5, 0.2196], ["N", 0.0, 0.8333, 0.2196], ["N", 1.0, 0.3333, 0.2196], ["H", 0.3333, 1.0, 0.2399], ["H", 0.1667, 0.1667, 0.2399], ["H", 0.3333, 0.5, 0.2399], ["H", 0.5, 0.8333, 0.2399], ["H", 0.6667, 0.6667, 0.2399], ["H", 0.6667, 0.1667, 0.2399], ["H", 0.8333, 0.5, 0.2399], ["H", 0.0, 0.8333, 0.2399], ["H", 1.0, 0.3333, 0.2399], ["O", 0.4589, 0.5831, 0.8174], ["Si", 0.0875, 0.4685, 0.6645], ["O", 0.5779, 0.9972, 0.7347], ["Zn", 0.8365, 0.9537, 0.6162], ["O", 0.6549, 0.7485, 0.7762], ["O", 0.6734, 0.8214, 0.5941], ["Si", 0.307, 0.6711, 0.7044], ["Zn", 0.8281, 0.0376, 0.6744], ["O", 0.7002, 0.4922, 0.8711], ["O", 0.5287, 0.5282, 0.9643], ["O", 0.245, 0.3488, 0.8796], ["O", 0.7829, 0.5782, 0.7725], ["O", 0.6218, 0.3273, 0.6923], ["O", 0.3736, 0.1617, 0.5932], ["O", 0.4597, 0.2431, 0.8634], ["Zn", 0.475, 0.7308, 0.7869], ["Si", 0.8316, 0.5242, 0.6041], ["O", 0.481, 0.0057, 0.9668], ["Si", 0.8702, 0.504, 0.7606], ["Zn", 0.681, 0.6536, 0.8808], ["O", 0.6958, 0.3781, 0.5933], ["Si", 0.9488, 0.9376, 0.9028], ["Zn", 0.8262, 0.3427, 0.7052], ["O", 0.1232, 0.878, 0.6727], ["Zn", 0.7341, 0.154, 0.8302], ["O", 0.0901, 0.3262, 0.6555], ["O", 0.9756, 0.0184, 0.8152], ["O", 0.7981, 0.3467, 0.9167], ["O", 0.2071, 0.3269, 0.9663], ["O", 0.71, 0.2947, 0.8451], ["O", 0.9313, 0.4339, 0.6732], ["O", 0.2089, 0.2009, 0.9238], ["O", 0.397, 0.3353, 0.6727], ["O", 0.8201, 0.1015, 0.8569], ["O", 0.4841, 0.8166, 0.8248], ["Si", 0.4488, 0.8809, 0.9464], ["O", 0.1618, 0.5732, 0.6403], ["Si", 0.0623, 0.9681, 0.6567], ["Zn", 0.0088, 0.2859, 0.6171], ["Zn", 0.4853, 0.5536, 0.67], ["O", 0.4835, 0.4708, 0.5944], ["Zn", 0.8126, 0.6845, 0.655], ["Zn", 0.3787, 0.5543, 0.8941], ["Si", 0.2049, 0.711, 0.7603], ["O", 0.8549, 0.8274, 0.88], ["Zn", 0.3183, 0.2748, 0.8544], ["O", 0.1905, 0.0846, 0.6389], ["O", 0.5171, 0.665, 0.8669], ["Zn", 0.2924, 0.007, 0.6164], ["Si", 0.7326, 0.0576, 0.7235], ["O", 0.0356, 0.4886, 0.9601], ["Zn", 0.9138, 0.2589, 0.877], ["O", 0.5282, 0.9882, 0.5976], ["O", 0.7642, 0.5592, 0.9385], ["O", 0.8317, 0.4782, 0.7289], ["Zn", 0.6891, 0.5047, 0.7096], ["O", 0.6834, 0.6327, 0.6823], ["Zn", 0.6405, 0.7441, 0.7109], ["Si", 0.1808, 0.1787, 0.9554], ["Si", 0.6081, 0.355, 0.8511], ["O", 0.3348, 0.9003, 0.643], ["Si", 0.5489, 0.7247, 0.8371], ["O", 0.23, 0.584, 0.9043], ["O", 0.0179, 0.2726, 0.91], ["O", 0.6319, 0.5997, 0.7341], ["Si", 0.1252, 0.6, 0.883], ["O", 0.8493, 0.9746, 0.9209], ["Zn", 0.8509, 0.4767, 0.8847], ["Zn", 0.1977, 0.239, 0.6628], ["Zn", 0.9683, 0.7056, 0.9335], ["O", 0.9347, 0.1017, 0.5889], ["Si", 0.5853, 0.5094, 0.9367], ["Si", 0.2898, 0.9191, 0.6723], ["Zn", 0.6766, 0.1038, 0.6196], ["O", 0.495, 0.6364, 0.6356], ["O", 0.5978, 0.9188, 0.933], ["O", 0.9242, 0.8621, 0.6389], ["Si", 0.132, 0.2329, 0.8999], ["O", 0.9772, 0.5379, 0.5939], ["O", 0.7263, 0.3289, 0.9664], ["Zn", 0.7936, 0.927, 0.7987], ["O", 0.37, 0.7241, 0.9622], ["Si", 0.4845, 0.2483, 0.6733], ["Zn", 0.3281, 0.5192, 0.6139], ["Zn", 0.3978, 0.9496, 0.7325], ["Zn", 0.766, 0.35, 0.6504], ["Si", 0.4567, 0.4379, 0.8088], ["O", 0.0024, 0.4521, 0.8698], ["O", 0.031, 0.0511, 0.965], ["O", 0.8199, 0.1266, 0.9604], ["O", 0.0182, 0.0594, 0.6756], ["Zn", 0.0991, 0.2022, 0.8049], ["O", 0.5523, 0.3479, 0.9312], ["O", 0.3845, 0.0832, 0.6833], ["O", 0.301, 0.3072, 0.8158], ["O", 0.5056, 0.4684, 0.7778], ["O", 0.3143, 0.822, 0.695], ["O", 0.0495, 0.0802, 0.8845], ["Zn", 0.2801, 0.7262, 0.8261], ["O", 0.8453, 0.1569, 0.7461], ["O", 0.1132, 0.7821, 0.9627], ["Si", 0.8693, 0.2282, 0.7757], ["O", 0.1784, 0.5336, 0.6917], ["O", 0.8357, 0.273, 0.6237], ["Zn", 0.9352, 0.3139, 0.9405], ["O", 0.7605, 0.9362, 0.7114], ["O", 0.4478, 0.6681, 0.6971], ["O", 0.3279, 0.8642, 0.9261], ["O", 0.1683, 0.8413, 0.5959], ["O", 0.5749, 0.424, 0.8247], ["O", 0.0262, 0.6357, 0.9027], ["O", 0.5527, 0.2549, 0.6438], ["O", 0.7734, 0.1573, 0.6969], ["O", 0.2937, 0.1288, 0.9642], ["Zn", 0.6322, 0.6431, 0.6084], ["O", 0.5504, 0.5788, 0.9123], ["Zn", 0.2296, 0.9547, 0.9399], ["Si", 0.65, 0.6023, 0.766], ["O", 0.2411, 0.8673, 0.7532], ["O", 0.2868, 0.703, 0.7873], ["Zn", 0.5095, 0.3222, 0.6107], ["O", 0.1745, 0.3681, 0.597], ["O", 0.8123, 0.5349, 0.6358], ["O", 0.8085, 0.6517, 0.5929], ["O", 0.3427, 0.6863, 0.5957], ["O", 0.7596, 0.0988, 0.7954], ["O", 0.7308, 0.8493, 0.9666], ["Zn", 0.185, 0.7026, 0.6144], ["Si", 0.753, 0.9687, 0.9455], ["O", 0.038, 0.6079, 0.764], ["O", 0.2797, 0.6654, 0.7365], ["O", 0.0284, 0.2943, 0.7848], ["Si", 0.7108, 0.3807, 0.9377], ["O", 0.7133, 0.8056, 0.8311], ["O", 0.2053, 0.7044, 0.8589], ["Zn", 0.5153, 0.8215, 0.6175], ["Zn", 0.8803, 0.9668, 0.8499], ["Zn", 0.1895, 0.6451, 0.9398], ["O", 0.7154, 0.9746, 0.6417], ["O", 0.0441, 0.895, 0.9202], ["O", 0.8279, 0.354, 0.7742]]}, "structure_after_r2scan": {"lattice_angstrom": [[9.567, 5.524, 0.0], [-9.567, 5.524, 0.0], [0.0, 0.0, 50.23]], "sites_fractional": [["Ga", 0.9971, 0.5041, 0.5581], ["Ga", 0.165, 0.8356, 0.5597], ["Ga", 0.9935, 0.0129, 0.5591], ["Ga", 0.1695, 0.3386, 0.5607], ["Ga", 0.3327, 0.6702, 0.5589], ["Ga", 0.3354, 0.1638, 0.5585], ["Ga", 0.4951, 0.4924, 0.5575], ["Ga", 0.6617, 0.8297, 0.5572], ["Ga", 0.501, 0.9986, 0.5612], ["Ga", 0.6697, 0.3362, 0.5569], ["Ga", 0.8306, 0.6717, 0.5558], ["Ga", 0.841, 0.1587, 0.5592], ["N", 0.1647, 0.668, 0.546], ["N", 0.3354, 0.9973, 0.546], ["N", 0.168, 0.1705, 0.5472], ["N", 0.3326, 0.5022, 0.546], ["N", 0.4983, 0.8343, 0.5456], ["N", 0.5005, 0.3301, 0.5448], ["N", 0.66, 0.6626, 0.5449], ["N", 0.8254, 0.9933, 0.5434], ["N", 0.6724, 0.1667, 0.5482], ["N", 0.8334, 0.5046, 0.5441], ["N", 0.9992, 0.8433, 0.5471], ["N", 0.999, 0.3343, 0.5474], ["Ga", 0.1669, 0.6673, 0.5072], ["Ga", 0.3342, 0.9994, 0.5074], ["Ga", 0.1672, 0.1675, 0.5076], ["Ga", 0.3329, 0.5005, 0.5072], ["Ga", 0.4995, 0.8338, 0.5071], ["Ga", 0.4999, 0.3329, 0.5065], ["Ga", 0.6652, 0.6661, 0.5064], ["Ga", 0.8323, 0.999, 0.5057], ["Ga", 0.6671, 0.1655, 0.5079], ["Ga", 0.8335, 0.5004, 0.5061], ["Ga", 0.0009, 0.8358, 0.5074], ["Ga", 0.0, 0.3335, 0.5076], ["N", 0.0, 0.5, 0.4941], ["N", 0.1667, 0.8333, 0.4941], ["N", 0.0, 0.0, 0.4941], ["N", 0.1667, 0.3333, 0.4941], ["N", 0.3333, 0.6667, 0.4941], ["N", 0.3333, 0.1667, 0.4941], ["N", 0.5, 0.5, 0.4941], ["N", 0.6667, 0.8333, 0.4941], ["N", 0.5, 0.0, 0.4941], ["N", 0.6667, 0.3333, 0.4941], ["N", 0.8333, 0.6667, 0.4941], ["N", 0.8333, 0.1667, 0.4941], ["Ga", 0.0, 0.5, 0.4552], ["Ga", 0.1667, 0.8333, 0.4552], ["Ga", 0.0, 0.0, 0.4552], ["Ga", 0.1667, 0.3333, 0.4552], ["Ga", 0.3333, 0.6667, 0.4552], ["Ga", 0.3333, 0.1667, 0.4552], ["Ga", 0.5, 0.5, 0.4552], ["Ga", 0.6667, 0.8333, 0.4552], ["Ga", 0.5, 0.0, 0.4552], ["Ga", 0.6667, 0.3333, 0.4552], ["Ga", 0.8333, 0.6667, 0.4552], ["Ga", 0.8333, 0.1667, 0.4552], ["N", 0.1667, 0.6667, 0.4424], ["N", 0.3333, 1.0, 0.4424], ["N", 0.1667, 0.1667, 0.4424], ["N", 0.3333, 0.5, 0.4424], ["N", 0.5, 0.8333, 0.4424], ["N", 0.5, 0.3333, 0.4424], ["N", 0.6667, 0.6667, 0.4424], ["N", 0.8333, 1.0, 0.4424], ["N", 0.6667, 0.1667, 0.4424], ["N", 0.8333, 0.5, 0.4424], ["N", 0.0, 0.8333, 0.4424], ["N", 1.0, 0.3333, 0.4424], ["Ga", 0.1667, 0.6667, 0.4035], ["Ga", 0.3333, 1.0, 0.4035], ["Ga", 0.1667, 0.1667, 0.4035], ["Ga", 0.3333, 0.5, 0.4035], ["Ga", 0.5, 0.8333, 0.4035], ["Ga", 0.5, 0.3333, 0.4035], ["Ga", 0.6667, 0.6667, 0.4035], ["Ga", 0.8333, 1.0, 0.4035], ["Ga", 0.6667, 0.1667, 0.4035], ["Ga", 0.8333, 0.5, 0.4035], ["Ga", 0.0, 0.8333, 0.4035], ["Ga", 1.0, 0.3333, 0.4035], ["N", 0.0, 0.5, 0.3907], ["N", 0.1667, 0.8333, 0.3907], ["N", 0.0, 0.0, 0.3907], ["N", 0.1667, 0.3333, 0.3907], ["N", 0.3333, 0.6667, 0.3907], ["N", 0.3333, 0.1667, 0.3907], ["N", 0.5, 0.5, 0.3907], ["N", 0.6667, 0.8333, 0.3907], ["N", 0.5, 0.0, 0.3907], ["N", 0.6667, 0.3333, 0.3907], ["N", 0.8333, 0.6667, 0.3907], ["N", 0.8333, 0.1667, 0.3907], ["Ga", 0.0, 0.5, 0.3518], ["Ga", 0.1667, 0.8333, 0.3518], ["Ga", 0.0, 0.0, 0.3518], ["Ga", 0.1667, 0.3333, 0.3518], ["Ga", 0.3333, 0.6667, 0.3518], ["Ga", 0.3333, 0.1667, 0.3518], ["Ga", 0.5, 0.5, 0.3518], ["Ga", 0.6667, 0.8333, 0.3518], ["Ga", 0.5, 0.0, 0.3518], ["Ga", 0.6667, 0.3333, 0.3518], ["Ga", 0.8333, 0.6667, 0.3518], ["Ga", 0.8333, 0.1667, 0.3518], ["N", 0.1667, 0.6667, 0.339], ["N", 0.3333, 1.0, 0.339], ["N", 0.1667, 0.1667, 0.339], ["N", 0.3333, 0.5, 0.339], ["N", 0.5, 0.8333, 0.339], ["N", 0.5, 0.3333, 0.339], ["N", 0.6667, 0.6667, 0.339], ["N", 0.8333, 1.0, 0.339], ["N", 0.6667, 0.1667, 0.339], ["N", 0.8333, 0.5, 0.339], ["N", 0.0, 0.8333, 0.339], ["N", 1.0, 0.3333, 0.339], ["H", 0.3333, 1.0, 0.3187], ["H", 0.1667, 0.1667, 0.3187], ["H", 0.3333, 0.5, 0.3187], ["H", 0.5, 0.8333, 0.3187], ["H", 0.6667, 0.6667, 0.3187], ["H", 0.6667, 0.1667, 0.3187], ["H", 0.8333, 0.5, 0.3187], ["H", 0.0, 0.8333, 0.3187], ["H", 1.0, 0.3333, 0.3187], ["Ga", 0.0061, 0.4985, 0.9964], ["Ga", 0.1593, 0.8251, 0.9979], ["Ga", 0.0018, 0.0066, 0.0004], ["Ga", 0.1704, 0.3355, 0.0014], ["Ga", 0.3414, 0.6753, 0.9983], ["Ga", 0.3306, 0.1586, 0.0004], ["Ga", 0.4991, 0.4986, 0.9997], ["Ga", 0.673, 0.8342, 0.0009], ["Ga", 0.4991, 0.0006, 0.0019], ["Ga", 0.6699, 0.3311, 0.0004], ["Ga", 0.8341, 0.6671, 0.0057], ["Ga", 0.8296, 0.1596, 0.9982], ["N", 0.1687, 0.6644, 0.0116], ["N", 0.3258, 0.9916, 0.0131], ["N", 0.171, 0.1686, 0.0145], ["N", 0.3373, 0.507, 0.0123], ["N", 0.5063, 0.8354, 0.013], ["N", 0.5004, 0.3301, 0.0115], ["N", 0.6663, 0.6641, 0.0136], ["N", 0.836, 0.0023, 0.0138], ["N", 0.669, 0.1659, 0.0133], ["N", 0.8398, 0.5018, 0.012], ["N", 0.9998, 0.8364, 0.0125], ["N", 0.9968, 0.3293, 0.0113], ["Ga", 0.167, 0.6661, 0.0506], ["Ga", 0.3315, 0.9986, 0.0516], ["Ga", 0.1674, 0.1671, 0.0522], ["Ga", 0.3338, 0.5018, 0.0512], ["Ga", 0.5003, 0.833, 0.0516], ["Ga", 0.4995, 0.3325, 0.0511], ["Ga", 0.6654, 0.6666, 0.0524], ["Ga", 0.8341, 0.0013, 0.0519], ["Ga", 0.6677, 0.1661, 0.0517], ["Ga", 0.8351, 0.4991, 0.0517], ["Ga", 0.0021, 0.8358, 0.0519], ["Ga", 0.9987, 0.3324, 0.0507], ["N", 0.0, 0.5, 0.0644], ["N", 0.1667, 0.8333, 0.0644], ["N", 0.0, 0.0, 0.0644], ["N", 0.1667, 0.3333, 0.0644], ["N", 0.3333, 0.6667, 0.0644], ["N", 0.3333, 0.1667, 0.0644], ["N", 0.5, 0.5, 0.0644], ["N", 0.6667, 0.8333, 0.0644], ["N", 0.5, 0.0, 0.0644], ["N", 0.6667, 0.3333, 0.0644], ["N", 0.8333, 0.6667, 0.0644], ["N", 0.8333, 0.1667, 0.0644], ["Ga", 0.0, 0.5, 0.1034], ["Ga", 0.1667, 0.8333, 0.1034], ["Ga", 0.0, 0.0, 0.1034], ["Ga", 0.1667, 0.3333, 0.1034], ["Ga", 0.3333, 0.6667, 0.1034], ["Ga", 0.3333, 0.1667, 0.1034], ["Ga", 0.5, 0.5, 0.1034], ["Ga", 0.6667, 0.8333, 0.1034], ["Ga", 0.5, 0.0, 0.1034], ["Ga", 0.6667, 0.3333, 0.1034], ["Ga", 0.8333, 0.6667, 0.1034], ["Ga", 0.8333, 0.1667, 0.1034], ["N", 0.1667, 0.6667, 0.1162], ["N", 0.3333, 1.0, 0.1162], ["N", 0.1667, 0.1667, 0.1162], ["N", 0.3333, 0.5, 0.1162], ["N", 0.5, 0.8333, 0.1162], ["N", 0.5, 0.3333, 0.1162], ["N", 0.6667, 0.6667, 0.1162], ["N", 0.8333, 1.0, 0.1162], ["N", 0.6667, 0.1667, 0.1162], ["N", 0.8333, 0.5, 0.1162], ["N", 0.0, 0.8333, 0.1162], ["N", 1.0, 0.3333, 0.1162], ["Ga", 0.1667, 0.6667, 0.1551], ["Ga", 0.3333, 1.0, 0.1551], ["Ga", 0.1667, 0.1667, 0.1551], ["Ga", 0.3333, 0.5, 0.1551], ["Ga", 0.5, 0.8333, 0.1551], ["Ga", 0.5, 0.3333, 0.1551], ["Ga", 0.6667, 0.6667, 0.1551], ["Ga", 0.8333, 1.0, 0.1551], ["Ga", 0.6667, 0.1667, 0.1551], ["Ga", 0.8333, 0.5, 0.1551], ["Ga", 0.0, 0.8333, 0.1551], ["Ga", 1.0, 0.3333, 0.1551], ["N", 0.0, 0.5, 0.1679], ["N", 0.1667, 0.8333, 0.1679], ["N", 0.0, 0.0, 0.1679], ["N", 0.1667, 0.3333, 0.1679], ["N", 0.3333, 0.6667, 0.1679], ["N", 0.3333, 0.1667, 0.1679], ["N", 0.5, 0.5, 0.1679], ["N", 0.6667, 0.8333, 0.1679], ["N", 0.5, 0.0, 0.1679], ["N", 0.6667, 0.3333, 0.1679], ["N", 0.8333, 0.6667, 0.1679], ["N", 0.8333, 0.1667, 0.1679], ["Ga", 0.0, 0.5, 0.2068], ["Ga", 0.1667, 0.8333, 0.2068], ["Ga", 0.0, 0.0, 0.2068], ["Ga", 0.1667, 0.3333, 0.2068], ["Ga", 0.3333, 0.6667, 0.2068], ["Ga", 0.3333, 0.1667, 0.2068], ["Ga", 0.5, 0.5, 0.2068], ["Ga", 0.6667, 0.8333, 0.2068], ["Ga", 0.5, 0.0, 0.2068], ["Ga", 0.6667, 0.3333, 0.2068], ["Ga", 0.8333, 0.6667, 0.2068], ["Ga", 0.8333, 0.1667, 0.2068], ["N", 0.1667, 0.6667, 0.2196], ["N", 0.3333, 1.0, 0.2196], ["N", 0.1667, 0.1667, 0.2196], ["N", 0.3333, 0.5, 0.2196], ["N", 0.5, 0.8333, 0.2196], ["N", 0.5, 0.3333, 0.2196], ["N", 0.6667, 0.6667, 0.2196], ["N", 0.8333, 1.0, 0.2196], ["N", 0.6667, 0.1667, 0.2196], ["N", 0.8333, 0.5, 0.2196], ["N", 0.0, 0.8333, 0.2196], ["N", 1.0, 0.3333, 0.2196], ["H", 0.3333, 1.0, 0.2399], ["H", 0.1667, 0.1667, 0.2399], ["H", 0.3333, 0.5, 0.2399], ["H", 0.5, 0.8333, 0.2399], ["H", 0.6667, 0.6667, 0.2399], ["H", 0.6667, 0.1667, 0.2399], ["H", 0.8333, 0.5, 0.2399], ["H", 0.0, 0.8333, 0.2399], ["H", 1.0, 0.3333, 0.2399], ["O", 0.4447, 0.5875, 0.8173], ["Si", 0.0793, 0.4632, 0.6642], ["O", 0.5662, 0.9978, 0.7336], ["Zn", 0.8312, 0.9482, 0.6167], ["O", 0.643, 0.7503, 0.7761], ["O", 0.668, 0.8195, 0.594], ["Si", 0.2954, 0.6686, 0.7044], ["Zn", 0.8206, 0.0369, 0.6746], ["O", 0.6908, 0.4949, 0.8713], ["O", 0.5225, 0.5293, 0.9644], ["O", 0.2378, 0.3525, 0.8798], ["O", 0.7699, 0.5785, 0.772], ["O", 0.6076, 0.3227, 0.6945], ["O", 0.37, 0.1615, 0.5936], ["O", 0.4503, 0.2445, 0.8633], ["Zn", 0.4639, 0.7349, 0.7869], ["Si", 0.8287, 0.5268, 0.604], ["O", 0.4791, 0.0072, 0.9667], ["Si", 0.8583, 0.5051, 0.7603], ["Zn", 0.6718, 0.6572, 0.8804], ["O", 0.6927, 0.3802, 0.5934], ["Si", 0.9426, 0.9411, 0.9024], ["Zn", 0.8084, 0.341, 0.7043], ["O", 0.1151, 0.8761, 0.6732], ["Zn", 0.7239, 0.1575, 0.8299], ["O", 0.0847, 0.3219, 0.6555], ["O", 0.9649, 0.0213, 0.815], ["O", 0.7907, 0.3506, 0.9163], ["O", 0.2017, 0.3273, 0.9662], ["O", 0.6999, 0.2999, 0.8439], ["O", 0.9212, 0.4254, 0.6723], ["O", 0.1996, 0.2008, 0.9236], ["O", 0.3897, 0.3329, 0.6723], ["O", 0.8122, 0.1064, 0.8563], ["O", 0.4755, 0.8231, 0.8245], ["Si", 0.4441, 0.8833, 0.9459], ["O", 0.1539, 0.5666, 0.6398], ["Si", 0.0525, 0.9637, 0.6571], ["Zn", 0.007, 0.2774, 0.617], ["Zn", 0.476, 0.5517, 0.6705], ["O", 0.4809, 0.4698, 0.5944], ["Zn", 0.804, 0.6777, 0.6559], ["Zn", 0.3705, 0.5576, 0.8939], ["Si", 0.192, 0.7109, 0.7601], ["O", 0.8465, 0.831, 0.8797], ["Zn", 0.3072, 0.2739, 0.8545], ["O", 0.1779, 0.0797, 0.6388], ["O", 0.5081, 0.6699, 0.8668], ["Zn", 0.2823, 0.0055, 0.6165], ["Si", 0.7217, 0.0584, 0.7229], ["O", 0.0295, 0.4891, 0.9601], ["Zn", 0.9084, 0.2634, 0.8764], ["O", 0.5225, 0.9852, 0.5975], ["O", 0.757, 0.563, 0.9383], ["O", 0.8235, 0.4812, 0.7284], ["Zn", 0.6751, 0.503, 0.7107], ["O", 0.6734, 0.6304, 0.6827], ["Zn", 0.6291, 0.7442, 0.7112], ["Si", 0.175, 0.1793, 0.9553], ["Si", 0.5981, 0.3589, 0.8512], ["O", 0.3223, 0.8945, 0.6427], ["Si", 0.538, 0.7293, 0.837], ["O", 0.222, 0.5877, 0.9044], ["O", 0.0095, 0.2753, 0.9098], ["O", 0.615, 0.598, 0.7344], ["Si", 0.1181, 0.6047, 0.883], ["O", 0.8456, 0.9788, 0.9209], ["Zn", 0.8429, 0.4801, 0.8843], ["Zn", 0.1903, 0.2339, 0.6638], ["Zn", 0.962, 0.7088, 0.9333], ["O", 0.9328, 0.0954, 0.5894], ["Si", 0.5785, 0.5137, 0.9364], ["Si", 0.2811, 0.916, 0.6722], ["Zn", 0.6738, 0.097, 0.619], ["O", 0.4886, 0.6336, 0.6358], ["O", 0.5926, 0.9206, 0.9322], ["O", 0.9147, 0.8558, 0.6395], ["Si", 0.1239, 0.2358, 0.8999], ["O", 0.974, 0.5406, 0.5937], ["O", 0.7176, 0.332, 0.9659], ["Zn", 0.7826, 0.9301, 0.7986], ["O", 0.3649, 0.7268, 0.9619], ["Si", 0.4787, 0.2473, 0.6737], ["Zn", 0.322, 0.5163, 0.6142], ["Zn", 0.3869, 0.949, 0.7333], ["Zn", 0.7647, 0.3445, 0.648], ["Si", 0.4432, 0.4421, 0.8093], ["O", 0.9955, 0.457, 0.8695], ["O", 0.0263, 0.0516, 0.9651], ["O", 0.8135, 0.1272, 0.9604], ["O", 0.0089, 0.0553, 0.676], ["Zn", 0.0872, 0.205, 0.8046], ["O", 0.5449, 0.3524, 0.9305], ["O", 0.3767, 0.081, 0.6824], ["O", 0.2881, 0.3107, 0.8161], ["O", 0.4932, 0.4703, 0.7783], ["O", 0.3043, 0.8185, 0.6946], ["O", 0.0423, 0.084, 0.8841], ["Zn", 0.2717, 0.7341, 0.826], ["O", 0.833, 0.1586, 0.7455], ["O", 0.108, 0.7831, 0.9624], ["Si", 0.8566, 0.2294, 0.7752], ["O", 0.1679, 0.5309, 0.6915], ["O", 0.8332, 0.2678, 0.6211], ["Zn", 0.9255, 0.3154, 0.9402], ["O", 0.7498, 0.936, 0.7114], ["O", 0.4364, 0.665, 0.6973], ["O", 0.3235, 0.8681, 0.9258], ["O", 0.1629, 0.8397, 0.5957], ["O", 0.5622, 0.432, 0.8257], ["O", 0.0175, 0.6391, 0.9024], ["O", 0.5534, 0.2596, 0.6446], ["O", 0.7625, 0.1561, 0.6961], ["O", 0.2887, 0.1295, 0.9638], ["Zn", 0.6272, 0.6416, 0.6088], ["O", 0.5429, 0.5842, 0.9123], ["Zn", 0.223, 0.9564, 0.9391], ["Si", 0.6367, 0.6032, 0.7662], ["O", 0.2266, 0.8664, 0.7524], ["O", 0.2762, 0.7078, 0.7872], ["Zn", 0.5063, 0.3215, 0.6113], ["O", 0.1727, 0.3635, 0.5969], ["O", 0.8102, 0.5345, 0.6357], ["O", 0.8051, 0.6538, 0.5929], ["O", 0.3359, 0.6827, 0.5956], ["O", 0.7474, 0.1002, 0.7949], ["O", 0.7236, 0.8502, 0.9662], ["Zn", 0.1797, 0.7018, 0.6149], ["Si", 0.7467, 0.9703, 0.9452], ["O", 0.0256, 0.6085, 0.7642], ["O", 0.2656, 0.663, 0.7364], ["O", 0.0157, 0.2958, 0.7843], ["Si", 0.7025, 0.384, 0.9373], ["O", 0.7021, 0.8078, 0.8307], ["O", 0.1991, 0.7097, 0.859], ["Zn", 0.5073, 0.8169, 0.6171], ["Zn", 0.8689, 0.9686, 0.8497], ["Zn", 0.183, 0.6465, 0.9401], ["O", 0.7102, 0.9721, 0.6419], ["O", 0.038, 0.8978, 0.9196], ["O", 0.814, 0.3541, 0.7736]]}, "definitions": "The barrier for holes is the channel's valence edge less the insulator's, and that for electrons is the insulator's conduction edge less the channel's. By our own rule, the glass's valence edge passes over one filled level for every 20 anions, which in oxides usually puts it 0.2 to 0.7 eV under the highest, and with nitrogen can put it further. Its conduction edge passes over up to as many empty levels that are spread over fewer than ten atoms.", "run_times": ["r²SCAN and HSE06 on the channel's crystal (4 atoms): 11 s on 16 vCPUs (Intel Xeon).", "melt, quench and vibrations of the glass with PET-MAD, 6 runs (127 atoms): 2,845 to 3,026 s each on 4 vCPUs (AMD EPYC).", "r²SCAN relaxation of the glass in the DFT code, 6 runs (127 atoms): 466 to 552 s each on 16 vCPUs (AMD EPYC, Intel Xeon).", "levels of the glass in the DFT code, once with HSE06 and twice with dielectric-dependent PBE0, 6 runs (127 atoms): 373 to 699 s each on 16 vCPUs (AMD EPYC).", "melt and quench of the insulator on the channel with PET-MAD, 10 runs (309 atoms): 1,038 to 3,419 s each on 16 vCPUs (AMD EPYC, Intel Xeon).", "r²SCAN relaxation of the stack in the DFT code, 10 runs (399 atoms): 291 to 876 s each on 16 vCPUs (AMD EPYC, Intel Xeon)."]}